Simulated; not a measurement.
{"formula": "GaAl3N4", "space_group": "P-43m", "property": "Pockels effect", "method": {"name": "r²SCAN perturbation theory for χ⁽²⁾, the Raman tensors, the Born charges and the vibrations at Γ, in a clamped cell at 0 K and at low optical frequency", "program": "The DFT code for χ⁽²⁾, the Raman tensors and the refractive indices for the vibrations, the Born charges and the clamped permittivity for the crystal's structure, with our own scripts for combining those by Veithen, Gonze and Ghosez's formula", "known_error": "In our tests on ten bulk crystals with gaps over 1.5 eV in r²SCAN, a main entry was typically 16% from the measured one and 0.6 to 1.3 times it, but three or four times off against films of AlN and GaN, and other entries were rougher."}, "notes": ["r is in Voigt's notation, with x, y and z along a, b and c. Symmetry gives the entries that aren't listed, and all change sign in the inverted crystal.", "Each largest value is over all polarisations of the light and directions of the field. The field's sense, which isn't given, is the one that makes r positive, and its parts' signs follow that.", "A field E changes the refractive index n by −n³rE/2.", "A direction in square brackets is a lattice vector's.", "The remaining notes are on the crystal's structure and ground state.", "The gap in r²SCAN is typically 20 to 30% too narrow, by our tests."], "caution": "The crystal's structure or ground state is in some doubt; see the notes after the results.", "structure": {"cell": {"a": 4.401}, "sites": [["Ga", "1a", 0, 0, 0], ["Al", "3c", 0, 0.5, 0.5], ["N", "4e", 0.2555, 0.2555, 0.2555]], "relaxed_in": "r²SCAN", "starting_structure": "a calculated one from the Open Quantum Materials Database"}, "values": {"largest_r_pm_per_V": 0.56, "largest_n3r_pm_per_V": 5.41, "largest_n3r_over_the_permittivity_along_the_field_pm_per_V": 0.64, "of_the_largest_r": {"light_polarised": "along [111]", "field": "along [111]", "electrons_part_pm_per_V": -0.27, "ions_part_pm_per_V": 0.83, "clamped_permittivity_along_the_field": 8.42, "vibrations_that_give_most": [{"frequency_cm-1": 623, "part_pm_per_V": 0.48, "kinetic_energy": "64% on N and 35% on Al"}, {"frequency_cm-1": 671, "part_pm_per_V": 0.24, "kinetic_energy": "72% on N and 28% on Al"}, {"frequency_cm-1": 535, "part_pm_per_V": 0.15, "kinetic_energy": "65% on Al, 23% on N and 12% on Ga"}]}, "r_pm_per_V": {"r41": 0.48}, "electrons_parts_pm_per_V": {"r41": -0.24}, "ions_parts_pm_per_V": {"r41": 0.72}, "refractive_index": 2.134}, "ground_state": {"method": "r²SCAN", "program": "dft", "energy_above_hull_meV_per_atom": 20, "magnetic_order": "none"}, "notes_on_the_results": {"notes": ["The electrons' response keeps r²SCAN's own gap, which is about 4.0 eV on its k-mesh, though a mesh can miss the band edges. The cell is clamped, as above its acoustic resonances, so the part that a piezoelectric strain adds is left out.", "The product n³r is largest for about the same light and field as r.", "The ratio of n³r to the clamped permittivity along the field is largest for about the same light and field as r.", "The structure was relaxed with older ones. The vibrations and the Born charges have the older ones too.", "The remaining notes are on the crystal's structure and ground state.", "Another structure of this formula, one from Alexandria in space group Pmn2_1, lies 18 meV per atom below the crystal."]}, "run_times": {"this_property": ["r²SCAN DFPT Γ-point phonons, permittivity and Born charges with their ground state (8 atoms, 5×5×5 k-mesh, further k-points of its own for the field's response): 20 s on 4 vCPUs (AMD EPYC).", "r²SCAN DFPT Raman tensors and χ⁽²⁾ with their ground state (8 atoms, 4×4×4 k-mesh, further k-points of its own for the field's response): 24 s on 16 vCPUs (Intel Xeon).", "Together these used 7.8 vCPU-minutes."]}}